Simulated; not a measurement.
{"title": "Diffusion of C through PtAl₂, as an interstitial", "series": ["C in intermetallic compounds, between the sites", "Light impurities in PtAl₂, between the sites"], "method": "Plane-wave PAW DFT in VASP 6.6.1, in a neutral periodic cell of the ideal crystal, of fixed size, with no spin–orbit coupling. The supercells have no spin, though PBEsol tested the guest's main structures for a moment. The learned potentials PET-OMat-S 1.0 and PET-MAD-S 1.6 proposed structures and shaped the optimiser's steps, and give none of the values. r²SCAN relaxed them with quicker settings: a coarse 2×2×2 k-mesh, a smearing of 0.2 eV, a cutoff of 400 eV, and softer PAW datasets, some with fewer semicore shells. Those also gave the guest's force constants, by central differences with the host held still. Its final energies are single points at 500 eV, with the recommended or harder datasets, on a 5×5×5 mesh in the coarse mesh's density (Harris's energy), extrapolated from a smearing of 0.1 eV to none. For those each structure was given any symmetry that it had within 0.1 Å, and stretched to those datasets' lattice, which was relaxed at 800 eV. r²SCAN+rVV10, PBEsol and RPBE gave single points at those structures on the coarse mesh, stretched to each one's own lattice (for r²SCAN+rVV10 only to first order, by the pressure), and take r²SCAN's correction for the mesh and its force constants. Each relaxed its own gases and elements.", "search": "Between them the potentials found 18 forms and tried 123 paths. r²SCAN's runs on those that could matter numbered 21 for single points, 4 for relaxations and 1 for searches for saddles. Each new saddle that converged was followed down to its ends. Twenty random cases were searched again, harder and from another seed but with the same potentials. They gave no path that was over 0.02 eV (1%) lower. The guest may push out a host atom that stays near, but the crystal has no other defect. In a real film, grain boundaries are often much faster than the lattice.", "definitions": "A migration barrier is the highest saddle of the lowest path found on which the guest can travel without end in those directions, over its lowest form. Directions are on the conventional cell's three axes. The diffusivity is a lone interstitial's, from harmonic transition-state theory for each hop found, summed over the crystal's network of them. It counts only the guest's own vibrations, and leaves out the host's, tunnelling, recrossing, expansion, melting and changes of phase. The theory fails where a barrier is under a few kT, and an error of 0.1 eV is 0.75 decades at 400 °C. The activation energy and D₀ are those of the tangent to ln D against 1/kT. The permeability is the interstitials' steady flux times a film's thickness, with 1 bar of each named gas on one side and no guest on the other. It assumes a dilute solution, surfaces in equilibrium with the gases, and that no compound of the guest forms, so under a reactive gas it's only a coefficient, to be scaled down to the guest's real activity. A relaxation volume is the defect's swelling of the crystal at a fixed shape: the rise in the cell's pressure times its volume, over the bulk modulus for an even scaling of the perfect crystal. A free crystal's can differ much where the crystal is anisotropic or its atoms shift under pressure, and a small one even in sign. The strain energy is roughly what the even swelling would release, and hasn't been taken off.", "known_errors": "The main method was set against measurements of B, C, N or O in compounds: 1 of its activation energies was off by 8% (0.17 eV too high). That had too few cases for a verdict. Any other quantity here is unchecked. In tests, a still finer mesh moved barriers by up to 0.04 eV (3%) in eight cases, harder datasets at 600 eV by up to 0.01 eV (1%) in six, and a self-consistent density by as much in five. The fine mesh's own correction can be 0.2 eV (about 10%), so the path that the coarse one chose may not be quite the lowest. The cell's size wasn't tested. Relaxation volumes come from the coarse mesh, and were up to 12% off for five interstitials, and probably about 20% for copper's vacancy, though one doubtful test gave 50%. A hop that seemed to lie well under the highest had only one single point, which can miss its top.", "doubts": ["Some of these results are doubtful; see the notes after them."], "host": {"name": "PtAl₂", "structure": "fluorite", "space_group": "Fm-3m (225)", "r²SCAN lattice constants, Å": [5.902, 5.902, 5.902], "r²SCAN bulk modulus, under a uniform stretch with no relaxation, GPa": 143, "supercell": "96 sites, about 12 Å or more from their images", "formation energy, eV per atom": {"r²SCAN": -0.98, "r²SCAN+rVV10": -0.95, "PBEsol": -0.87, "RPBE": -0.89}, "r²SCAN mean Bader charges, e": {"Pt": -3.83, "Al": 1.91}}, "traps": "In r²SCAN, the Al vacancy binds this guest by 0.57 eV. That vacancy isn't a plain one: with the guest a host atom leaves its site. In r²SCAN, the Pt vacancy binds this guest by 2.25 eV. Such traps lower the effective diffusivity, but not the steady permeation by interstitials.", "values": {"migration barrier in all three dimensions, eV": {"static": {"r²SCAN": 1.53, "r²SCAN+rVV10": 1.63, "PBEsol": 1.55, "RPBE": 1.24}, "with zero-point energies": {"r²SCAN": 1.52, "r²SCAN+rVV10": 1.63, "PBEsol": 1.55, "RPBE": 1.23}}, "agreement": "r²SCAN, r²SCAN+rVV10, PBEsol and RPBE put the lowest static barrier from 1.24 to 1.63 eV, a spread of 25% of r²SCAN's value.", "diffusivity": {"log₁₀ D, with D in m²/s": {"100 °C": {"r²SCAN": -28.0, "r²SCAN+rVV10": -29.4, "PBEsol": -28.2, "RPBE": -24.0}, "400 °C": {"r²SCAN": -18.8, "r²SCAN+rVV10": -19.6, "PBEsol": -18.9, "RPBE": -16.6}, "800 °C": {"r²SCAN": -14.5, "r²SCAN+rVV10": -15.0, "PBEsol": -14.6, "RPBE": -13.1}}, "activation energy at 400 °C, eV": {"r²SCAN": 1.53, "r²SCAN+rVV10": 1.64, "PBEsol": 1.55, "RPBE": 1.23}, "log₁₀ D₀ at 400 °C, with D₀ in m²/s": {"r²SCAN": -7.3, "r²SCAN+rVV10": -7.3, "PBEsol": -7.3, "RPBE": -7.3}}, "log₁₀ of the permeability, in atoms m⁻¹ s⁻¹": {"under CH₄ and H₂": {"100 °C": {"r²SCAN": -35.4, "r²SCAN+rVV10": -34.1, "PBEsol": -34.0, "RPBE": -33.5}, "400 °C": {"r²SCAN": -7.0, "r²SCAN+rVV10": -6.3, "PBEsol": -6.3, "RPBE": -6.0}, "800 °C": {"r²SCAN": 6.4, "r²SCAN+rVV10": 6.9, "PBEsol": 6.8, "RPBE": 7.0}}}}, "the lowest form, in r²SCAN": {"form": "The guest is on a site of Pt, 0.68 Å from its centre. An atom of Pt (3.6 Å from the guest) lies off the sites, or shares one.", "guest's nearest atoms' distances, Å": {"Al": [2.07, 2.11, 2.11, 2.2, 2.2]}, "guest's Bader charge, e": -2.86, "guest's Bader volume, Å³": 21.9, "quanta of the guest's vibrations, meV": [48, 54, 56], "relaxation volume, Å³": -3.7, "strain energy of the fixed cell, eV": 0.0, "atoms around the guest (x y z from it, Å)": "Al 1.28 1.01 -1.28; Al 1.26 0.82 1.49; Al -1.49 0.82 -1.26; Al -1.46 0.74 1.46; Al 1.01 -1.67 -1.01; Al 1.34 -2.14 1.78; Al -1.78 -2.14 -1.34; Al -1.75 -2.20 1.75"}, "the highest saddle for travel in all three dimensions, in r²SCAN": {"on a hop in which": "the guest moves 1.49 Å", "form": "The guest lies 1.62 Å from the nearest site, which is one of Al.", "guest's nearest atoms' distances, Å": {"Al": [1.93, 1.93], "Pt": [2.05, 2.34]}, "guest's Bader charge, e": -1.7, "guest's Bader volume, Å³": 15.0, "quanta of the guest's vibrations across the path, meV": [56, 84], "relaxation volume, Å³": 8.6, "strain energy of the fixed cell, eV": 0.02, "atoms around the guest (x y z from it, Å)": "Al 1.80 0.12 -0.70; Al -1.80 0.12 -0.70; Pt 0.00 1.87 0.84; Pt 0.00 -1.24 -1.99; Al 1.47 0.11 2.24; Al -1.47 0.11 2.24; Al 1.53 -2.79 -0.58; Al -1.53 -2.79 -0.58; Pt -3.09 -1.33 0.87; Pt 3.09 -1.33 0.87"}, "path": {"about": "These hops can be repeated without end, with any steps between forms that differ by under 0.35 Å, which are taken to have no barrier and aren't listed. Energies here are r²SCAN's with the quicker settings, which can be 0.1 eV or more off, over form A, which is the lowest. A form with no energy wasn't fully relaxed in DFT, and its shape may be a learned potential's.", "forms": {"A": {"energy, eV": 0.0, "form": "The guest is on a site of Pt, 0.68 Å from its centre. An atom of Pt (3.6 Å from the guest) lies off the sites, or shares one.", "guest's nearest atoms' distances, Å": {"Al": [2.07, 2.11, 2.11, 2.2, 2.2]}}, "B": {"energy, eV": 0.02, "form": "The guest is on a site of Pt, 0.6 Å from its centre. An atom of Pt (3.5 Å from the guest) lies off the sites, or shares one.", "guest's nearest atoms' distances, Å": {"Al": [2.11, 2.11, 2.25, 2.25, 2.35, 2.35]}}, "C": {"energy, eV": null, "form": "The guest lies 1.53 Å from the nearest site, which is one of Pt.", "guest's nearest atoms' distances, Å": {"Pt": [1.99], "Al": [2.06, 2.06, 2.06, 2.06]}}, "D": {"energy, eV": 0.62, "form": "The guest lies 1.16 Å from the nearest site, which is one of Pt. Site with no atom of its own within 0.7 Å: Pt (1.2 Å from the guest). An atom of Pt (2.0 Å from the guest) lies off the sites, or shares one.", "guest's nearest atoms' distances, Å": {"Pt": [1.99], "Al": [2.05, 2.05, 2.05, 2.05]}}, "E": {"energy, eV": null, "form": "The guest lies 1.47 Å from the nearest site, which is one of Al.", "guest's nearest atoms' distances, Å": {"Al": [1.9, 1.9], "Pt": [2.02, 2.02]}}}, "hops": [{"from": "A", "to": "B", "top, eV": null, "note": "No saddle was shown to join these forms. The path is a learned potential's or a straight one, which DFT checked only by single points."}, {"from": "B", "to": "C", "top, eV": null, "note": "No saddle was shown to join these forms. The path is a learned potential's or a straight one, which DFT checked only by single points."}, {"from": "D", "to": "E", "in which": "the guest moves 1.49 Å", "top, eV": 1.72}, {"from": "E", "to": "D", "in which": "the guest moves 1.49 Å", "top, eV": 1.72}, {"from": "C", "to": "B", "top, eV": null, "note": "No saddle was shown to join these forms. The path is a learned potential's or a straight one, which DFT checked only by single points."}, {"from": "B", "to": "A", "top, eV": null, "note": "No saddle was shown to join these forms. The path is a learned potential's or a straight one, which DFT checked only by single points."}]}, "notes_on_the_results": {"doubts": ["In the lowest interstitial at least one of the host's atoms has left its own site, which may take a high barrier. The values assume that such an atom stays near, though it may go off altogether and leave the guest with a vacancy. By the quicker settings, the guest in the undisturbed crystal lies about 0.7 eV higher, and would have a higher solution energy, a stronger binding to vacancies and perhaps a lower barrier, by up to that much."]}, "run_times": ["a perfect crystal, relaxed in r²SCAN in VASP, 5 runs (1 to 3 atoms): 50 to 246 s each on 32 vCPUs (AMD EPYC).", "a perfect crystal, relaxed in PBEsol in VASP, 4 runs (1 to 3 atoms): 27 to 56 s each on 32 vCPUs (AMD EPYC).", "a perfect crystal, relaxed in RPBE in VASP, 4 runs (1 to 3 atoms): 27 to 145 s each on 32 vCPUs (AMD EPYC, Intel Xeon).", "a perfect crystal, relaxed in r²SCAN+rVV10 in VASP, 4 runs (1 to 3 atoms): 52 to 120 s each on 32 vCPUs (AMD EPYC).", "a reference gas, relaxed in r²SCAN in VASP, with its vibrations, 2 runs (2 to 5 atoms): 197 to 443 s each on 16 vCPUs (AMD EPYC).", "a reference gas, relaxed in PBEsol in VASP, with its vibrations, 2 runs (2 to 5 atoms): 195 to 223 s each on 16 vCPUs (AMD EPYC).", "a reference gas, relaxed in RPBE in VASP, with its vibrations, 2 runs (2 to 5 atoms): 90 to 269 s each on 16 vCPUs (AMD EPYC, Intel Xeon).", "a reference gas, relaxed in r²SCAN+rVV10 in VASP, with its vibrations, 2 runs (2 to 5 atoms): 550 to 2,214 s each on 16 vCPUs (AMD EPYC).", "single points in r²SCAN and r²SCAN+rVV10 in VASP, with Bader charges by critic2, and r²SCAN's levels on the fine mesh, 4 runs (96 to 97 atoms): 1,693 to 2,832 s each on 32 vCPUs (AMD EPYC, Intel Xeon).", "a PBEsol single point in VASP, on the coarse mesh, 4 runs (96 to 97 atoms): 284 to 685 s each on 16 vCPUs (AMD EPYC).", "a RPBE single point in VASP, on the coarse mesh, 4 runs (96 to 97 atoms): 244 to 420 s each on 16 vCPUs (AMD EPYC, Intel Xeon).", "a search for forms and paths with the learned potential PET-OMat-S 1.0, which only proposes structures (97 atoms): 1,889 s on 8 vCPUs (Intel Xeon).", "a search for forms and paths with the learned potential PET-MAD-S 1.6, which only proposes structures (97 atoms): 827 s on 8 vCPUs (AMD EPYC).", "the choice of the next runs, with any further paths from the learned potential PET-OMat-S 1.0, 8 runs: 2 to 414 s each on 4 vCPUs (AMD EPYC, Intel Xeon).", "a r²SCAN single point in VASP, to screen a proposed structure, 21 runs (97 atoms): 160 to 489 s each on 16 vCPUs (AMD EPYC, Intel Xeon).", "a r²SCAN relaxation in VASP, with the guest's force constants, 4 runs (97 atoms): 935 to 1,360 s each on 32 vCPUs (AMD EPYC).", "a r²SCAN search for a saddle in VASP, with the guest's force constants and a descent to its ends (97 atoms): 2,546 s on 32 vCPUs (AMD EPYC).", "PBEsol single points in VASP, with and without spin, 2 runs (97 atoms): 652 to 692 s each on 16 vCPUs (Intel Xeon)."]}